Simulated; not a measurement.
{"formula": "CsAu", "space_group": "Pm-3m", "property": "the gap and the moments in HISS, a hybrid with two range separations", "method": {"name": "a middle-range hybrid, starting from the crystal as relaxed in r²SCAN", "program": "dft", "run_in": "HISS", "in_general": "HISS has exact exchange only at middle range (Lucero et al., 2012). Spin–orbit coupling and zero-point motion are left out. Allowing for those, in our tests it usually beat HSE06 in main-group semiconductors above 1.5 eV (tetrahedral ones mostly within 0.3), copper and silver halides, and wide-gap ionic crystals, though there it stays too narrow. Narrower gaps were too wide, and transition-metal oxides' by up to 3 eV. The DFT code gives the levels and the moments, and our own scripts find the band edges among them.", "caveats": ["The authors of HISS fitted its three parameters partly to the band gaps of a small set of solids, and this crystal may have been among them."]}, "notes": ["The DFT code calculated the crystal as relaxed in r²SCAN, with no atom moved, in HISS, which has exact exchange only at middle range, on PBE: at most 36%, where two electrons are 0.8 Å apart, and none where they meet or are far apart."], "structure": {"cell": {"a": 4.274}, "sites": [["Cs", "1a", 0, 0, 0], ["Au", "1b", 0.5, 0.5, 0.5]], "relaxed_in": "r²SCAN", "starting_structure": "a measured one from the Crystallography Open Database"}, "values": {"band_gap_by_HISS_in_eV": 1.11, "excess_of_the_least_direct_gap_over_the_band_gap_by_HISS_in_eV": 0.65}, "notes_on_the_results": {"notes": ["Band gap (HISS): 1.11 eV, indirect, from R to X. The least direct gap is 1.76 eV, at R. r²SCAN's own gap is 1.32 eV, and its least direct gap is 1.88 eV."]}, "run_times": {"this_calculation": ["HISS single point (2 atoms, 256 k-points): 9 s on 16 vCPUs (Intel Xeon)."]}}